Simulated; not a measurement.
{"formula": "BaZrO3", "space_group": "R-3c", "property": "point defect", "of": {"defect": "interstitial Zr"}, "method": {"name": "r²SCAN supercell at one k-point, searched from several starting structures in PBEsol, relaxed in VASP, given its energies by single points in our DFT code, corrected for its size, and set against HSE06's band edges", "program": "VASP 6.6.1 for the supercells' structures, with our DFT code for their energies, our DFT code for the band edges and the permittivity, and pydefect 0.10.1 for the correction", "known_error": "This sort of defect wasn't checked systematically, but donors' levels deeper than 0.1 eV were 0.4 eV from measured ones on average, and anion vacancies' 0.6 eV; formation energies were 0.5 eV off for Schottky and Frenkel pairs, nearly all in halides, and a like calculation of neutral oxygen vacancies was 0.8 eV off. All those tests but the oxygen vacancies' had VASP's energies for the supercells, and not our DFT code's. The cells weren't relaxed again in our DFT code, which would usually change the energies only slightly. A capture's relaxation and emission peak are more sensitive to that."}, "notes": ["Charges from +4 to −2 were calculated, in a supercell of 60 atoms whose images lie 10.3 Å apart. There, at one mean-value k-point, away from Γ, VASP relaxed 22 defect structures with PBEsol, and then, with r²SCAN, the best at each charge that the defect held. A relaxation stops, often at its first step in the second functional, once it is predicted to gain under 4 meV more in the first or 8 meV in the second, and that gain is counted. One that runs out of steps may have up to 50 meV left. The size correction (after Kumagai and Oba) uses a static permittivity of 53 to 54 by axis.", "The remaining notes are on the crystal's structure and ground state.", "The gap in r²SCAN is typically 20 to 30% too narrow, by our tests."], "caution": "Some of these results are doubtful; see the notes after them.", "structure": {"cell": {"a": 5.947, "c": 14.564}, "sites": [["Ba", "6a", 0, 0, 0.25], ["Zr", "6b", 0, 0, 0], ["O", "18e", 0.4921, 0, 0.25]], "relaxed_in": "r²SCAN", "starting_structure": "a calculated one from the Open Quantum Materials Database"}, "values": {"host_band_gap_eV": 4.7, "stable_charges": [4, 3, 1, 0, -1, -2], "transition_levels": [{"charges": "+4/+3", "above_valence_band_eV": 3.62, "below_conduction_band_eV": 1.09}, {"charges": "+3/+1", "above_valence_band_eV": 4.03, "below_conduction_band_eV": 0.67}, {"charges": "+1/0", "above_valence_band_eV": 4.05, "below_conduction_band_eV": 0.65}, {"charges": "0/-1", "above_valence_band_eV": 4.32, "below_conduction_band_eV": 0.38}, {"charges": "-1/-2", "above_valence_band_eV": 4.47, "below_conduction_band_eV": 0.23}], "formation_energy_with_fermi_level_at_valence_band_top_eV": {"+4": -9.11, "+3": -5.49, "+2": -1.34, "+1": 2.57, "0": 6.62, "-1": 10.94, "-2": 15.41}, "formation_energy_with_fermi_level_in_mid_gap_eV": 0.3, "growth_for_these_energies": {"favours_the_defect": "most", "chemical_potentials_from_elements_at_0_K_eV": {"Zr": -0.03}, "in_equilibrium_with": ["elemental Ba", "solid Zr₃O from the Materials Project"]}, "opposite_growth": {"chemical_potentials_from_elements_at_0_K_eV": {"Zr": -10.06}, "in_equilibrium_with": ["O₂ gas at 1000 K and 1 bar", "solid Ba₄Zr₃O₁₀ from Alexandria"], "adds_to_formation_energy_eV": 10.03}, "unpaired_electrons": {"+4": 0, "+3": 1, "+1": null, "0": null, "-1": 3, "-2": 0}, "capture_of_a_carrier": {"charge_before": 3, "captures": "hole", "zero_phonon_line_eV": 3.62, "relaxation_energy_eV": 0.82, "mean_phonon_energy_meV": 50, "huang_rhys_factor": 16.2, "classical_barrier_to_nonradiative_capture_eV": 2.4, "emission_peak_if_radiative_eV": 2.8, "emission_width_at_300_K_eV": 0.55}}, "ground_state": {"method": "r²SCAN", "program": "our DFT code", "energy_above_hull_meV_per_atom": 0, "magnetic_order": "none"}, "notes_on_the_results": {"notes": ["Aligned by the mean electrostatic potential, HSE06's valence-band top lies 0.72 eV below r²SCAN's, and its conduction-band bottom 0.29 eV above r²SCAN's, whose gap is 3.69 eV with the supercell's settings. Unless it is said below, a deep level stays put while those edges move, so its depth changes by that edge's shift.", "The formation energies and levels are from single points in our DFT code with r²SCAN, at the same k-point, on the structures that VASP relaxed: the perfect cell's and the defect's at charges of +4, +3, +2, +1, 0, −1 and −2. The elements' energies are our DFT code's too, as the chemical potentials are. The structures, the spins, the orbitals that decide which states count and the relaxation that follows a capture are VASP's. So are r²SCAN's own gap and band edges above, and the energy by which the perfect crystal traps a carrier, which therefore compares only roughly with the energies here.", "The level (+3/+1) takes more than one electron at once (negative U), and there the charge +2 lies 0.12 eV higher.", "At a charge of +4, it has 5 O at 1.95 to 2.15 Å, and one Ba atom has moved 1.0 Å away from it. At a charge of +3, with one unpaired electron and 62% of the atoms' spin on one Zr, it has 4 O at 2.03 to 2.11 Å, and one Ba atom has moved 1.0 Å away from it. At a charge of +1, with three unpaired electrons and 57% of the atoms' spin on one Zr, it has 4 O at 2.14 to 2.25 Å, and 2 Ba atoms have moved 0.7 Å away from it. At a charge of 0, with two unpaired electrons and 69% of the atoms' spin on one Zr, it has 4 O at 2.28 Å and 2 Ba at 2.69 Å. At a charge of −1, with three unpaired electrons and 58% of the atoms' spin on one Zr, it has 4 O at 2.28 Å and 1 Ba at 2.78 Å.", "From its element at 0 K, whatever else that would form, it costs 0.03 eV less.", "At a charge of +3 the defect can capture a hole from the valence-band top, which frees 3.62 eV. The atoms then move, by 3.8 amu^½ Å in mass-weighted distance, and give 0.82 eV to phonons, so the emission peaks at 2.80 eV. Of that relaxation, 0.28 eV is the correction for the cell's size, mostly for the ions' polarisation beyond it. The motion and its forces are only those within the cell. By the forces that set off that motion, the phonons' mean energy is 50 meV, and so the Huang–Rhys factor is 16. That makes the band 0.48 eV wide at half its height in the cold, and 0.55 eV at 300 K. The two states' parabolas cross 2.4 eV up, which is the classical barrier to capture without light. Any error in HSE06's gap passes into these energies. Stiff modes rule the phonons' mean energy, so the Huang–Rhys factor is a lower bound. This isn't the light of a transition within Zr's own d or f shells, which wasn't calculated. The hole is taken from its band's edge, though by this method it first traps itself in this crystal, by 0.37 eV, which would lower the zero-phonon line by as much. In our tests in GaN, this method's emission peaks were 0.15 to 0.9 eV too low.", "Where Zr has a partly filled d or f shell, its levels are less sure, since r²SCAN misplaces such a shell. The spin isn't settled, since with one unpaired electron the charge of +1 lies only about 0.13 eV higher than with three; and with four unpaired electrons the charge of 0 lies only about 0.08 eV higher than with two. That near the conduction-band bottom, and at so high a charge, (−1/−2) may not lie in the gap at all, given the error of the correction for the cell's size.", "O₂ is taken as no richer than at 1000 K and 1 bar, and all else is at 0 K. With the Fermi level less than 2.28 eV above the valence-band top its energy is below zero, so it would form until it had pushed the Fermi level back.", "The size correction reaches 1.7 eV, so the energy at a charge of +4 is less sure. The level (−1/−2) lies inside r²SCAN's own conduction band, and would leave the gap if it moved with that edge to HSE06's. The charge −1 is stable by only 0.08 eV, which is within this method's error, so it may not be stable at all. Its structure at a charge of −2 isn't described here, and may differ by bonds that are broken or made. Each charge's spin was chosen at a k-point that splits degenerate levels, and in PBEsol unless another came close there, so a higher one may be the true one. Only its likeliest places were calculated, so a lower one may have been missed. Only the nearest neighbours are listed, so longer bonds may be left out. HSE06 often makes so wide a gap too narrow, by a few tenths of an eV or, in the widest, by over 2 eV, so levels may lie further from one edge or both than is given, and one just inside the true gap may be missed. The edges' error also passes into the formation energies of charged states, and of those with a shallow or localised carrier.", "The remaining notes are on the crystal's structure and ground state.", "The crystal's structure is within 0.1 Å of space group Pm-3m."]}, "run_times": {"this_property": ["Our DFT code, r²SCAN single point, 2 runs (10 atoms): 6 s (4×4×4 k-mesh) and 10 s (7×7×7 k-mesh) on 4 vCPUs (AMD EPYC).", "Our DFT code, HSE06 single point (10 atoms, 50 k-points): 11 s on 16 vCPUs (AMD EPYC).", "Our DFT code, r²SCAN single point with band energies (10 atoms, 5×5×5 k-mesh, bands at 4 k-points): 7 s on 4 vCPUs (AMD EPYC).", "Our DFT code, r²SCAN DFPT Γ-point phonons, permittivity and Born charges with their ground state (10 atoms, 4×4×4 k-mesh, further k-points of its own for the field's response): 14 s on 16 vCPUs (AMD EPYC).", "pydefect, finite-size charge corrections, 28 runs: 1 to 3 s each on 4 vCPUs (AMD EPYC), summing to 62 s.", "Our DFT code, r²SCAN single point, 8 runs (1 k-point): from 11 s (60 atoms) to 60 s (61 atoms, spin-polarised) on 4 vCPUs (Intel Xeon), summing to 5.3 min.", "Its runs, timed or not, include those on the perfect crystal, and any on an element, but not those behind its hull of competing phases."]}}